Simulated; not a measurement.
{"formula": "Rb2US4", "space_group": "I4/mmm", "property": "band gap", "method": {"name": "HSE06, without phonons or spin–orbit coupling, but for the values that name the coupling", "program": "dft", "known_error": "In our three tests on gaps that end in an empty f level, HSE06 without spin–orbit coupling lay 0 to 1.1 eV above the measured optical gap."}, "notes": ["The change that spin–orbit coupling makes to the gap is from HSE06 made self-consistent with it.", "Coordinates of k are in the reciprocal axes of the conventional cell.", "The remaining notes are on the crystal's structure and ground state.", "The ground state's two gaps alone don't show whether spin–orbit coupling has inverted the bands."], "structure": {"cell": {"a": 5.155, "c": 16.341}, "sites": [["Rb", "4e", 0, 0, 0.3542], ["U", "2a", 0, 0, 0], ["S", "4c", 0, 0.5, 0], ["S", "4e", 0, 0, 0.1498]], "relaxed_in": "r²SCAN+rVV10", "starting_structure": "a calculated one, made by putting other elements into a structure from the Materials Project or the Crystallography Open Database and relaxing it with the learned potential PET-OMat"}, "values": {"band_gap_eV": 1.38, "gap_type": "direct", "valence_top_at": "zone-boundary point k = (0.5, 0.5, 0)", "conduction_bottom_at": "zone-boundary point k = (0.5, 0.5, 0)", "least_direct_gap_eV": 1.38, "band_gap_with_spin_orbit_eV": 0.98, "least_direct_gap_with_spin_orbit_eV": 0.98}, "ground_state": {"method": "r²SCAN+rVV10", "program": "dft", "energy_above_hull_meV_per_atom": 25, "band_gap_eV": 0.67, "band_gap_with_spin_orbit_eV": 0.33, "magnetic_order": "none"}, "run_times": {"this_property": ["HSE06 single point with band energies (7 atoms, 64 k-points, bands at 2 k-points): 25 s on 16 vCPUs (AMD EPYC).", "HSE06+SOC single point (7 atoms, 64 k-points): 3.1 min on 16 vCPUs (AMD EPYC).", "Together these used 56 vCPU-minutes."]}}